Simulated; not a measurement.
{"formula": "Tm3CuO6", "space_group": "P-1", "property": "effective masses", "method": {"name": "r²SCAN without spin–orbit coupling or phonons, as the bare bands' conductivity masses, averaged over each edge's carriers at 300 K", "program": "Our DFT code and BoltzTraP2 26.3.1", "known_error": "We have no test on the edges of a gap that may lie between d levels, whose masses depend strongly on the functional."}, "notes": ["A carrier's mass is the harmonic mean over directions.", "The distance to the next band is the least at one k-point, among the states within 0.1 eV of the edge.", "Real 4f levels, which are left out, can lie within the gap, and then take the place of a band edge.", "Values are capped at 50 mₑ. A heavier mass is only rough, and the interpolation's noise can make it far too light.", "Coordinates of k are in the reciprocal axes of the conventional cell.", "The remaining notes are on the crystal's structure and ground state.", "Tm is calculated as trivalent, with its 4f electrons held in the core, so their moment and levels are left out. Its PAW file is pslibrary's, regenerated with an added f projector that was set by agreement with VASP.", "Tm's empty 4f level may really lie below the conduction band, and narrow the gap.", "In our tests on oxides and fluorides of Cu or Ag that is beyond divalent, the gap in r²SCAN was typically 45 to 65% narrower than HSE06's, which may itself be too wide."], "caution": "Some of these results are doubtful; see the notes after them.", "structure": {"cell": {"a": 3.484, "b": 5.318, "c": 6.755, "alpha": 90.66, "beta": 102.31, "gamma": 91.73}, "sites": [["Tm", "1a", 0, 0, 0], ["Tm", "2i", 0.3904, 0.4663, 0.7313], ["Cu", "1b", 0, 0, 0.5], ["O", "2i", 0.1258, 0.8078, 0.2982], ["O", "2i", 0.1543, 0.2984, 0.3913], ["O", "2i", 0.4768, 0.7423, 0.9755]], "relaxed_in": "r²SCAN", "starting_structure": "a calculated one from the Open Quantum Materials Database"}, "values": {"electron_mass_mₑ": 2.1, "electron_masses_by_direction_mₑ": {"at 11° from b": 1.1, "at 17° from c": 3.0, "at 16° from the normal to the bc plane": 6.6}, "electron_density_of_states_mass_mₑ": 2.6, "effective_density_of_conduction_states_at_300_K_per_cm3": 1e+20, "conduction_bottom_at": "zone-boundary point k = (0, 0.5, 0)", "distance_to_the_next_conduction_band_eV": 4.71, "hole_mass_mₑ": 1.5, "hole_masses_by_direction_mₑ": {"at 2° from b": 0.53, "at 4° from a": 9.8, "normal to the ab plane": "over 50"}, "hole_density_of_states_mass_mₑ": 6.2, "effective_density_of_valence_states_at_300_K_per_cm3": 3.9e+20, "valence_top_at": "Γ", "distance_to_the_next_valence_band_eV": 0.18}, "ground_state": {"method": "r²SCAN", "program": "our DFT code", "energy_above_hull_meV_per_atom": 20, "magnetic_order_without_4f_moments": "none"}, "notes_on_the_results": {"notes": ["Holes, whose edge lies at Γ: 0.53 mₑ at 2° from b, 9.75 at 4° from a and 82 normal to the ab plane, with a harmonic mean of 1.50. Their density-of-states mass, with all bands and valleys, is 6.20 mₑ. At the edge's own wavevector, the next band lies 0.38 eV lower. Among the states within 0.1 eV of the edge, that vertical distance falls to about 0.18 eV.", "The gap of these bands, 1.03 eV, is well under HSE06's, 2.15, but HSE06 can overstate the gaps of such compounds, so either may be the nearer."]}, "run_times": {"this_property": ["Our DFT code, r²SCAN single point with band energies, 5 runs (10 atoms, 84 k-points): from 10 s (bands at 302 k-points) to 15 s (bands at 272 k-points) on 16 vCPUs (Intel Xeon), summing to 62 s.", "BoltzTraP2, band interpolation and Boltzmann transport (10 atoms, 4 bands, 736 irreducible k-points): 17 s on 4 vCPUs (AMD EPYC).", "Together these used 18 vCPU-minutes."]}}